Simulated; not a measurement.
{"formula": "CsKPaBr6", "space_group": "P-31c", "property": "phonon spectrum", "method": {"name": "harmonic phonons by finite displacements in r²SCAN+rVV10", "program": "Our DFT code for the forces and phonopy 4.13 for the interpolation, with our own scripts for the force constants and sums", "known_error": "In our tests of r²SCAN, 11 of 136 crystals with a measured structure had an imaginary mode, and in 7 crystals whose lowest mode was at 20i to 73i cm⁻¹, VASP's lay within 9 cm⁻¹ of it."}, "notes": ["The force constants are from frozen waves at 4 distinct wavevectors, on a superlattice that is at least 16 Å across.", "The LO–TO splitting is from Born charges and ε∞ found by perturbation theory in our DFT code with PBEsol+U, on the crystal as relaxed in PBEsol+U, with a U of 4 eV on Pa, so the longitudinal modes and the highest frequency are less sure than the rest.", "The zone's boundary is listed only where a wave doubles the cell.", "The dispersion's lines are in the reciprocal axes of the conventional cell, and run from Γ up to the wave that doubles the primitive cell. A point with * is interpolated, which is least sure for the lowest branches, and can make a real mode imaginary. At ζ = 0 the longitudinal modes have their shift for that direction.", "A negative frequency is an imaginary one.", "The vibrations are calculated without spin–orbit coupling, which can shift them with such heavy atoms.", "The remaining notes are on the crystal's structure and ground state.", "Few compounds of Pa have been made, so a missing competing phase is likelier than usual.", "A partly filled 5f shell has several states in r²SCAN, and a calculation can end in one that is up to 0.1 eV per atom above the lowest, with another gap and another ranking of the magnetic orders.", "r²SCAN puts the filled 5f levels of protactinium too high and the empty ones too low, so the real gap may be much wider than r²SCAN's, as it was by 1.5 to 2 eV in our tests of three dioxides.", "With spin–orbit coupling a gap in r²SCAN+rVV10 is usually too narrow, so it needn't be nearer the real one than the gap without.", "r²SCAN+rVV10 can choose the wrong magnetic order, or give one to a crystal that really has none."], "caution": "Some of these results are doubtful; see the notes after them.", "values": {"has_imaginary_modes": true, "most_imaginary_frequency_cm-1": -23, "most_imaginary_at": "Γ", "highest_frequency_cm-1": 203, "optical_frequencies_at_gamma_cm-1": [-23, 17, 17, 21, 25, 25, 32, 34, 34, 34, 47, 47, 48, 51, 51, 54, 55, 55, 56, 56, 60, 60, 72, 74, 74, 81, 81, 85, 85, 88, 91, 92, 92, 109, 111, 127, 127, 127, 127, 150, 150, 152, 152, 178, 178, 179, 182, 182, 183, 183, 203], "frequencies_at_zone_boundary_cm-1": {"M": [-18, -11, -10, 14, 18, 18, 23, 24, 25, 27, 30, 31, 40, 40, 47, 49, 49, 53, 54, 55, 56, 59, 62, 64, 64, 67, 70, 76, 76, 79, 80, 84, 87, 93, 95, 101, 108, 109, 127, 127, 132, 133, 150, 152, 153, 155, 181, 182, 184, 184, 184, 185, 189, 198], "L": [-10, -10, 7, 7, 12, 12, 23, 23, 28, 28, 31, 31, 41, 41, 47, 47, 51, 51, 54, 54, 56, 56, 66, 66, 68, 68, 71, 71, 75, 75, 82, 82, 90, 90, 99, 99, 108, 108, 127, 127, 132, 132, 151, 151, 155, 155, 180, 180, 183, 183, 184, 184, 195, 195], "A": [6, 6, 13, 13, 13, 13, 18, 18, 28, 28, 28, 28, 44, 44, 50, 50, 50, 50, 55, 55, 55, 55, 55, 55, 69, 69, 76, 76, 76, 76, 90, 90, 90, 90, 90, 90, 111, 111, 127, 127, 127, 127, 151, 151, 151, 151, 180, 180, 180, 180, 183, 183, 203, 203]}, "dispersion_cm-1": {"(ζ, 0, 0)": {"ζ = 0": [-23, 0, 0, 0, 17, 18, 21, 25, 25, 32, 34, 34, 34, 47, 48, 48, 51, 52, 54, 55, 56, 56, 56, 60, 60, 72, 74, 74, 81, 83, 85, 85, 88, 91, 92, 93, 109, 111, 127, 127, 127, 135, 150, 151, 153, 153, 178, 179, 182, 182, 183, 183, 203, 203], "ζ = 1/4*": [-17, -11, 4, 16, 16, 18, 19, 21, 26, 28, 30, 35, 39, 40, 45, 49, 50, 52, 53, 55, 57, 58, 61, 62, 64, 70, 72, 73, 78, 79, 80, 86, 89, 92, 95, 97, 108, 110, 127, 127, 129, 134, 151, 151, 153, 153, 179, 180, 183, 183, 184, 185, 195, 201], "ζ = 1/2": [-18, -11, -10, 14, 18, 18, 23, 24, 25, 27, 30, 31, 40, 40, 47, 49, 49, 53, 54, 55, 56, 59, 62, 64, 64, 67, 70, 76, 76, 79, 80, 84, 87, 93, 95, 101, 108, 109, 127, 127, 132, 133, 150, 152, 153, 155, 181, 182, 184, 184, 184, 185, 189, 198]}, "(ζ, ζ, 0)": {"ζ = 0": [-23, 0, 0, 0, 17, 18, 21, 25, 25, 32, 34, 34, 34, 47, 48, 48, 51, 52, 54, 55, 56, 56, 56, 60, 60, 72, 74, 74, 81, 83, 85, 85, 88, 91, 92, 93, 109, 111, 127, 127, 127, 135, 150, 151, 153, 153, 178, 179, 182, 182, 183, 183, 203, 203], "ζ = 1/3*": [-9, -9, 4, 14, 17, 17, 20, 20, 24, 29, 29, 29, 40, 42, 42, 48, 48, 48, 56, 58, 59, 59, 63, 63, 68, 70, 70, 74, 76, 76, 80, 80, 90, 91, 99, 99, 108, 108, 129, 129, 131, 131, 150, 152, 152, 155, 182, 182, 183, 184, 184, 189, 189, 193], "ζ = 1/2": [-18, -11, -10, 14, 18, 18, 23, 24, 25, 27, 30, 31, 40, 40, 47, 49, 49, 53, 54, 55, 56, 59, 62, 64, 64, 67, 70, 76, 76, 79, 80, 84, 87, 93, 95, 101, 108, 109, 127, 127, 132, 133, 150, 152, 153, 155, 181, 182, 184, 184, 184, 185, 189, 198]}, "(0, 0, ζ)": {"ζ = 0": [-17, 0, 0, 0, 17, 17, 21, 25, 25, 32, 34, 34, 34, 47, 47, 50, 51, 51, 54, 55, 55, 56, 56, 60, 60, 74, 74, 74, 81, 81, 85, 85, 88, 91, 92, 92, 111, 111, 127, 127, 127, 127, 150, 150, 153, 153, 178, 178, 182, 182, 183, 183, 203, 203], "ζ = 1/4*": [-14, 7, 7, 9, 17, 17, 17, 25, 25, 26, 32, 32, 39, 48, 48, 48, 51, 51, 54, 55, 55, 56, 56, 56, 64, 73, 74, 74, 79, 79, 87, 87, 89, 91, 92, 92, 111, 111, 127, 127, 127, 127, 150, 150, 152, 152, 178, 178, 181, 181, 183, 183, 203, 203], "ζ = 1/2": [6, 6, 13, 13, 13, 13, 18, 18, 28, 28, 28, 28, 44, 44, 50, 50, 50, 50, 55, 55, 55, 55, 55, 55, 69, 69, 76, 76, 76, 76, 90, 90, 90, 90, 90, 90, 111, 111, 127, 127, 127, 127, 151, 151, 151, 151, 180, 180, 180, 180, 183, 183, 203, 203]}}, "density_of_states": {"bin_width_cm-1": 20, "percent_of_modes": [8, 12, 17, 15, 10, 4, 7, 7, 2, 13, 0], "percent_imaginary": 3.8}, "mean_frequency_cm-1": null, "zero_point_energy_meV_per_atom": null, "vibrational_entropy_J_per_K_mol_atoms": null, "isochoric_heat_capacity_J_per_K_mol_atoms": null}, "structure": {"cell": {"a": 8.147, "c": 13.555}, "sites": [["Cs", "2b", 0, 0, 0], ["K", "2c", "1/3", "2/3", 0.25], ["Pa", "2d", "2/3", "1/3", 0.25], ["Br", "12i", 0.0422, 0.3971, 0.6301]], "relaxed_in": "r²SCAN+rVV10", "starting_structure": "a calculated one from the Alexandria database"}, "ground_state": {"method": "r²SCAN+rVV10", "program": "our DFT code", "energy_above_hull_meV_per_atom": 65, "magnetic_order": "ferromagnetic", "kind_of_order_is_decided_in_this_method": false}, "notes_on_the_results": {"notes": ["There are imaginary modes at 3 of the 4 wavevectors that were calculated. The lowest calculated mode is 23i cm⁻¹ at Γ. It has 66% of its kinetic energy on Br and 28% on Cs. Cs moves furthest. So the crystal would probably distort at 0 K, unless zero-point motion prevents it. Heat can make such a structure stable, which harmonic phonons can't show.", "The optical frequencies at Γ are without the shift of the longitudinal modes, which takes none above the highest.", "The sums over the modes don't count as values, since they need every mode to be real. With every imaginary mode, which is 3.8% of all, taken as a real one of the same size, the sums over the zone give a mean frequency of 86 cm⁻¹, a zero-point energy of 16.0 meV per atom, and at 298 K an entropy of 54.6 and a heat capacity of 24.4 J/(K·mol of atoms). The lowest gap in the spectrum runs from 101 to 108 cm⁻¹.", "The forces are those of its calculated ferromagnetic order at 0 K.", "The remaining notes are on the crystal's structure and ground state.", "The ground state's moments on protactinium are the spins alone, without the orbital moments that spin–orbit coupling brings. The real moments on protactinium, and their order, may be quite different, or they may vanish.", "The magnetic order is undecided, since the lowest states are too close to rank with confidence. The spins lie 8.1 Å or more apart and hardly couple, so they would be paramagnetic at all but the lowest temperatures."]}, "run_times": {"this_property": ["Our DFT code, r²SCAN+rVV10 single point, 48 runs (spin-polarised): from 1.7 min (18 atoms, 4×4×4 k-mesh) to 33 min (36 atoms, 32 k-points) on 16 vCPUs, summing to 12 h.", "Our DFT code, PBEsol+U single point, 4 runs (18 atoms, spin-polarised): from 11 s (12 k-points, light settings) to 37 s (18 k-points) on 4 vCPUs, summing to 1.7 min.", "Our DFT code, PBEsol+U search for the lowest filling of the orbitals, 2 runs (18 atoms, spin-polarised, light settings): 11 s (4 k-points) and 16 s (3 k-points) on 4 vCPUs (Intel Xeon).", "Our DFT code, PBEsol+U relaxation, 2 runs (18 atoms, spin-polarised): 41 s (75 k-points, 2 steps) and 44 s (18 k-points, 10 steps) on 16 vCPUs.", "Our DFT code, PBEsol+U single point with band energies, 2 runs (18 atoms, 75 k-points, spin-polarised): 52 s (bands at 32 k-points) and 61 s (bands at 34 k-points) on 16 vCPUs (Intel Xeon).", "Our DFT code, PBEsol+U DFPT permittivity and Born charges with their ground state (18 atoms, 18 k-points, 32-point k-mesh for the field's response in a reduced basis, spin-polarised): 5.1 min on 16 vCPUs (Intel Xeon).", "phonopy, phonon spectrum and thermal properties from given force constants (18 atoms): 4 s on 4 vCPUs (AMD EPYC).", "phonopy, phonon density of states from given force constants (18 atoms): 3 s on 4 vCPUs (AMD EPYC).", "phonopy, phonon dispersion from given force constants (18 atoms): 2 s on 4 vCPUs (AMD EPYC).", "Together these used 196 vCPU-hours."]}}